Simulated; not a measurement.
{"material": "amorphous SiO₂/largely crystalline HfO₂ with an oxide layer of Sc, at 10.9×10¹⁴ cations/cm²", "family": "thinner and thicker dipole layers between amorphous silica and largely crystalline hafnia", "design": {"dopant": "Sc", "codopant": null, "share": 50, "cations": 12}, "added_cations_1e14_per_cm2": {"Sc": 10.88}, "method": "Learned potentials made this structure. NEP89 quenched the two films, and PET-MAD relaxed them, and then, with every mass set to 25 u, melted the middle of the stack at 5000 K, held it at 3200 K for 4.5 ps, cooled it to 1400 K in 9 ps and then to 100 K, and relaxed it. r²SCAN at 500 eV (PAW, Γ point, dipole correction) then relaxed it for up to 12 steps, towards 0.12 eV/Å. Atoms tagged 0 stayed where the potentials put them, and those tagged 2 moved as one body. The undoped stacks' and crystalline oxides' values were calculated beforehand in the DFT code, with the same PAW files. A threshold shift is the vacuum step of a blank, which is the same stack with a layer of HfO₂, less this stack's. The blank's layer has as many cations as this one. What HSE06 adds to the blank is taken from a blank with eight. No cell was tested for whether bonds still join the silica to the hafnia.", "check_against_measurements": "At this dose the method failed its check. With La, Al and Y, mean shifts from the blank were 0.37 V off, where predicting no shift gives 0.29, though the three came out in the measured order. From the stack with no layer, which wasn't the check's zero, they were 0.20 V off. The measured values were interpolated or scaled from other doses, and the other elements and quantities are unchecked at this one. Measured with Sc alone, in other stacks: −0.05 V for a whole film of its oxide, with fixed charge taken out (Adachi et al., ECS Transactions 11(4), 157, 2007).", "limits": "There is no silicon channel, gate metal or fixed charge, and the layer was put at the interface by hand. The potentials have no explicit long-range electrostatics. PET-MAD's energies favour large dipoles more than r²SCAN's do, so it probably exaggerates differences between layers. The slab's free faces can set its gap. The melt's height is fixed by an assumed volume for each oxide, which the added thickness mostly repeats.", "note": "This is one small glass. Its step scatters from glass to glass by 0.6 to 1.2 V, depending on the layer, so only the mean of many is a prediction. A state's shares are as the DFT code divides it among the atoms, and another division would give other shares.", "zero_of_the_shifts": "The blank only adds HfO₂ to HfO₂, which should shift nothing, yet its vacuum step lies 0.41 ± 0.05 V from that of the stack with no layer, for an unknown cause. So the zero of these shifts is unsure by about that much, and those from the blank were mostly more negative than the measured ones. This layer's mean shift is negative from the blank and positive from the stack with no layer, so the calculation doesn't show which way it moves a threshold.", "threshold_shift_of_all_cells_V": {"mean": -0.152, "standard_error": 0.078, "cells": 127, "mean_from_the_stack_with_no_layer": 0.263}, "r2SCAN": {"vacuum_step_hafnia_less_silica_eV": 0.293, "slab_gap_eV": 3.308, "highest_filled_state_shares": {"Si": 0.0, "O": 0.95, "Hf": 0.04, "Sc": 0.0}, "lowest_empty_state_shares": {"Si": 0.42, "O": 0.54, "Hf": 0.0, "Sc": 0.04}, "threshold_shift_V": -1.98, "largest_force_left_eV_per_angstrom": 0.106, "dopants": {"Sc": {"effective_coordination_number": 4.95, "oxygen_bond_angstrom": 2.083, "share_of_its_oxygens_on_Si": 0.46, "share_of_its_oxygens_on_Hf": 0.41}}, "Si_O_Si_bridges": 40, "oxygens_on_one_Si": 15, "O_O_bonds": 0}, "structure_from_the_learned_potentials": {"cell_angstrom": [10.5, 10.5, 30.0], "elements": "Si O Si O O O O O O Si O O O O Si Si O Si O Si O O O O Si O Si Si O O Si O O Si Si Si O O O Si O Si O O O Si Si Si Si O O O O O O O O O O O Si Si O O Si O O Si O O O O Hf O O O O O O O O O O O Hf Hf Hf O Hf O O O O O Hf Hf O O Hf O Hf O O O Hf O O O O Hf Hf O O Hf O O O O Hf Hf O O Hf Hf O O Hf O O Hf O O O Hf Hf O O O Hf O Hf O Hf O O Sc Sc O Sc Sc O Sc O O O Sc O Sc O O Sc O O O Sc O Sc O O O O Sc Sc O", "tags": "111010101100101011100001100001100000100110101101111001101110001000011100111121222112111212221112212122221211222122212111211211122111122112212222111111111111111111111111111111", "positions_angstrom": [[6.816, 8.781, 10.844], [10.207, 1.065, 10.445], [2.063, 7.227, 13.456], [9.895, 1.526, 6.292], [7.916, 0.24, 13.245], [2.95, 8.216, 5.57], [1.837, 5.774, 14.119], [3.954, 6.67, 8.994], [3.444, 2.293, 12.805], [4.036, 8.926, 12.047], [7.539, 0.433, 5.523], [5.524, 9.154, 5.495], [4.364, 7.254, 16.658], [8.316, 4.594, 7.935], [7.979, 6.304, 14.596], [4.426, 3.384, 8.818], [3.644, 10.286, 12.857], [7.266, 4.318, 9.166], [1.098, 0.89, 13.272], [0.412, 2.685, 6.835], [1.203, 8.597, 7.481], [1.874, 0.763, 8.459], [1.94, 2.366, 6.418], [5.417, 4.091, 12.469], [8.255, 6.218, 11.397], [10.326, 4.081, 6.27], [7.068, 9.426, 5.965], [8.041, 10.284, 8.564], [0.317, 2.795, 8.464], [5.974, 8.099, 9.67], [2.685, 1.032, 13.508], [9.375, 7.399, 7.515], [2.1, 6.208, 7.064], [9.219, 7.242, 5.898], [4.06, 9.236, 6.224], [2.875, 1.327, 7.269], [7.615, 1.4, 16.661], [3.12, 4.274, 8.489], [8.546, 5.795, 5.573], [4.724, 2.792, 11.886], [1.721, 8.415, 14.487], [1.636, 7.568, 6.291], [7.328, 5.534, 10.262], [5.764, 4.244, 8.464], [7.588, 2.977, 9.95], [6.079, 1.441, 16.075], [8.265, 1.59, 6.4], [4.43, 8.175, 9.206], [0.568, 6.839, 10.68], [4.23, 2.964, 10.354], [7.548, 10.13, 10.125], [0.289, 7.352, 5.365], [3.415, 0.221, 6.225], [7.977, 5.814, 12.947], [3.646, 8.906, 10.451], [9.588, 9.929, 8.229], [7.984, 7.835, 11.35], [3.588, 7.606, 12.83], [1.203, 7.354, 12.046], [7.849, 1.303, 7.979], [10.303, 8.498, 8.278], [2.657, 5.803, 8.539], [1.536, 5.999, 9.687], [7.112, 9.356, 7.597], [8.732, 4.411, 6.391], [4.313, 8.902, 7.776], [8.168, 8.371, 5.364], [0.584, 1.406, 9.232], [9.721, 0.169, 15.324], [0.044, 8.127, 9.814], [4.19, 2.051, 7.915], [7.878, 3.098, 5.899], [4.406, 9.936, 19.426], [1.302, 3.479, 16.826], [0.933, 6.05, 21.045], [9.874, 5.937, 19.055], [0.867, 4.265, 24.636], [6.127, 0.623, 19.132], [4.368, 4.265, 24.636], [0.868, 9.514, 24.636], [9.62, 1.856, 22.626], [4.312, 0.675, 21.012], [4.405, 3.178, 20.798], [7.868, 9.513, 24.635], [7.83, 9.831, 19.116], [4.427, 4.63, 19.397], [6.091, 7.338, 20.512], [4.37, 9.513, 24.636], [2.567, 7.304, 20.53], [6.119, 9.831, 22.816], [6.117, 1.858, 22.626], [9.62, 9.83, 22.815], [1.003, 0.795, 17.204], [2.782, 0.919, 15.135], [0.989, 4.504, 18.556], [2.618, 8.363, 24.207], [4.365, 7.073, 24.574], [7.827, 8.462, 20.608], [9.619, 3.114, 24.208], [7.833, 5.938, 20.829], [4.369, 5.698, 23.106], [7.871, 4.264, 24.636], [7.871, 7.072, 24.576], [4.37, 1.824, 24.583], [9.761, 7.316, 20.545], [2.618, 4.583, 22.818], [2.78, 8.678, 18.796], [4.779, 1.861, 16.91], [9.62, 4.578, 22.814], [6.119, 3.113, 24.209], [9.62, 8.363, 24.207], [7.927, 0.698, 20.946], [0.869, 7.072, 24.58], [4.37, 0.451, 23.11], [2.613, 7.109, 22.622], [4.349, 5.911, 20.991], [0.87, 1.823, 24.582], [5.957, 8.651, 18.829], [7.896, 4.804, 19.073], [0.874, 9.859, 18.814], [2.62, 1.861, 22.628], [0.96, 8.543, 20.564], [9.647, 2.024, 20.415], [2.619, 3.115, 24.211], [4.351, 8.465, 20.823], [7.91, 8.923, 17.21], [2.604, 2.069, 20.485], [6.12, 4.581, 22.818], [6.12, 7.106, 22.624], [6.255, 2.125, 20.494], [9.668, 8.612, 18.924], [9.473, 3.446, 18.39], [8.021, 3.225, 20.596], [7.87, 0.448, 23.109], [0.868, 5.7, 23.106], [0.851, 3.232, 20.262], [5.872, 6.081, 18.928], [7.869, 1.822, 24.578], [0.87, 0.451, 23.109], [7.911, 6.154, 17.516], [7.871, 5.698, 23.107], [9.622, 7.106, 22.624], [6.119, 8.364, 24.206], [2.62, 9.835, 22.819], [5.873, 1.596, 11.819], [2.759, 1.95, 17.078], [9.636, 7.169, 17.269], [7.019, 5.127, 15.121], [5.988, 0.415, 13.454], [6.942, 3.814, 13.666], [6.169, 3.596, 18.976], [9.665, 1.938, 16.898], [2.895, 3.381, 18.761], [9.789, 5.915, 11.016], [9.889, 2.982, 15.128], [0.532, 4.814, 15.32], [5.725, 9.143, 12.031], [6.26, 7.363, 17.135], [2.836, 0.746, 18.909], [9.501, 6.242, 15.188], [1.123, 10.034, 15.489], [2.672, 5.958, 18.908], [9.507, 0.682, 18.845], [6.101, 2.203, 14.598], [7.938, 1.654, 11.279], [8.508, 2.815, 12.699], [9.705, 1.539, 13.771], [0.9, 0.742, 20.854], [0.879, 8.699, 17.061], [0.871, 5.979, 16.98], [5.959, 10.374, 15.438], [7.914, 9.728, 15.413], [2.543, 7.313, 17.187], [7.391, 7.783, 14.89]]}, "structure_after_r2SCAN": {"cell_angstrom": [10.5, 10.5, 30.0], "elements": "Si O Si O O O O O O Si O O O O Si Si O Si O Si O O O O Si O Si Si O O Si O O Si Si Si O O O Si O Si O O O Si Si Si Si O O O O O O O O O O O Si Si O O Si O O Si O O O O Hf O O O O O O O O O O O Hf Hf Hf O Hf O O O O O Hf Hf O O Hf O Hf O O O Hf O O O O Hf Hf O O Hf O O O O Hf Hf O O Hf Hf O O Hf O O Hf O O O Hf Hf O O O Hf O Hf O Hf O O Sc Sc O Sc Sc O Sc O O O Sc O Sc O O Sc O O O Sc O Sc O O O O Sc Sc O", "tags": "111010101100101011100001100001100000100110101101111001101110001000011100111121222112111212221112212122221211222122212111211211122111122112212222111111111111111111111111111111", "positions_angstrom": [[6.926, 8.714, 10.782], [10.232, 1.092, 10.465], [2.301, 7.152, 13.294], [9.895, 1.526, 6.292], [8.201, 0.213, 13.112], [2.95, 8.216, 5.57], [2.193, 5.665, 13.87], [3.954, 6.67, 8.994], [3.732, 2.336, 12.791], [4.216, 8.925, 11.968], [7.539, 0.433, 5.523], [5.524, 9.154, 5.495], [4.985, 7.17, 16.475], [8.316, 4.594, 7.935], [8.401, 6.207, 14.535], [4.426, 3.384, 8.818], [3.885, 10.282, 12.765], [7.272, 4.294, 9.167], [1.423, 0.94, 13.083], [0.412, 2.685, 6.835], [1.203, 8.597, 7.481], [1.874, 0.763, 8.459], [1.94, 2.366, 6.418], [5.714, 4.085, 12.405], [8.339, 6.164, 11.349], [10.326, 4.081, 6.27], [7.068, 9.426, 5.965], [8.041, 10.284, 8.564], [0.317, 2.795, 8.464], [6.054, 8.04, 9.617], [2.982, 1.047, 13.404], [9.375, 7.399, 7.515], [2.1, 6.208, 7.064], [9.219, 7.242, 5.898], [4.06, 9.236, 6.224], [2.875, 1.327, 7.269], [8.142, 1.345, 16.465], [3.12, 4.274, 8.489], [8.546, 5.795, 5.573], [4.987, 2.794, 11.845], [2.01, 8.332, 14.33], [1.636, 7.568, 6.291], [7.361, 5.52, 10.246], [5.764, 4.244, 8.464], [7.639, 2.964, 9.938], [6.578, 1.35, 16.001], [8.265, 1.59, 6.4], [4.5, 8.154, 9.181], [0.609, 6.83, 10.648], [4.36, 2.946, 10.352], [7.606, 10.095, 10.115], [0.289, 7.352, 5.365], [3.415, 0.221, 6.225], [8.168, 5.749, 12.899], [3.784, 8.977, 10.392], [9.588, 9.929, 8.229], [8.099, 7.783, 11.284], [3.8, 7.545, 12.641], [1.329, 7.33, 11.966], [7.849, 1.303, 7.979], [10.303, 8.498, 8.278], [2.657, 5.803, 8.539], [1.527, 5.969, 9.645], [7.112, 9.356, 7.597], [8.732, 4.411, 6.391], [4.313, 8.902, 7.776], [8.168, 8.371, 5.364], [0.61, 1.423, 9.247], [10.187, 0.111, 15.155], [0.069, 8.127, 9.806], [4.19, 2.051, 7.915], [7.878, 3.098, 5.899], [5.071, 9.821, 19.23], [1.913, 3.422, 16.644], [1.638, 5.92, 20.827], [10.542, 5.834, 18.879], [1.563, 4.144, 24.429], [6.804, 0.506, 18.935], [5.064, 4.144, 24.429], [1.564, 9.393, 24.43], [10.316, 1.734, 22.42], [4.995, 0.575, 20.793], [5.074, 3.071, 20.59], [8.564, 9.392, 24.429], [8.496, 9.707, 18.975], [5.092, 4.503, 19.187], [6.763, 7.216, 20.318], [5.066, 9.392, 24.429], [3.259, 7.186, 20.333], [6.815, 9.71, 22.61], [6.813, 1.736, 22.42], [10.316, 9.709, 22.609], [1.532, 0.738, 17.071], [3.172, 0.859, 15.0], [1.627, 4.428, 18.389], [3.314, 8.242, 24.0], [5.061, 6.952, 24.367], [8.493, 8.333, 20.449], [10.315, 2.993, 24.002], [8.502, 5.814, 20.634], [5.065, 5.577, 22.899], [8.567, 4.143, 24.43], [8.567, 6.951, 24.37], [5.066, 1.702, 24.376], [10.442, 7.199, 20.364], [3.314, 4.461, 22.611], [3.453, 8.564, 18.623], [5.303, 1.739, 16.871], [10.315, 4.457, 22.607], [6.815, 2.992, 24.003], [10.315, 8.241, 24.001], [8.598, 0.577, 20.759], [1.565, 6.951, 24.374], [5.066, 0.33, 22.904], [3.309, 6.988, 22.416], [5.023, 5.792, 20.773], [1.565, 1.702, 24.375], [6.636, 8.534, 18.646], [8.547, 4.702, 18.888], [1.533, 9.786, 18.716], [3.316, 1.74, 22.421], [1.646, 8.421, 20.39], [10.295, 1.923, 20.252], [3.315, 2.994, 24.004], [5.039, 8.363, 20.633], [8.591, 8.842, 17.031], [3.269, 1.963, 20.291], [6.816, 4.46, 22.611], [6.816, 6.985, 22.418], [6.918, 2.005, 20.293], [10.325, 8.524, 18.786], [10.098, 3.366, 18.188], [8.682, 3.117, 20.414], [8.566, 0.327, 22.902], [1.564, 5.579, 22.9], [1.495, 3.11, 20.057], [6.532, 5.957, 18.721], [8.565, 1.701, 24.372], [1.566, 0.33, 22.903], [8.584, 6.091, 17.36], [8.567, 5.576, 22.9], [10.318, 6.985, 22.418], [6.815, 8.242, 24.0], [3.316, 9.713, 22.612], [6.082, 1.558, 11.795], [3.279, 1.87, 16.936], [10.271, 7.119, 17.115], [7.443, 5.061, 15.143], [6.273, 0.344, 13.42], [7.213, 3.787, 13.652], [6.84, 3.474, 18.78], [10.206, 1.837, 16.778], [3.521, 3.279, 18.587], [9.862, 5.867, 10.949], [10.397, 2.908, 15.002], [1.01, 4.716, 15.172], [5.896, 9.09, 11.988], [6.88, 7.247, 16.964], [3.441, 0.618, 18.733], [9.963, 6.13, 14.979], [1.566, 9.957, 15.401], [3.328, 5.85, 18.682], [10.111, 0.597, 18.673], [6.452, 2.121, 14.531], [8.136, 1.65, 11.276], [8.757, 2.812, 12.662], [10.056, 1.524, 13.656], [1.561, 0.617, 20.643], [1.525, 8.638, 16.941], [1.456, 5.916, 16.771], [6.431, 10.282, 15.378], [8.399, 9.657, 15.265], [3.171, 7.217, 17.032], [7.829, 7.69, 14.825]]}, "run_times": ["melt and quench of 2 cells with the learned potential PET-MAD, 64 runs (174 atoms): 2,165 to 7,647 s each on 4 vCPUs (AMD EPYC, Intel Xeon).", "r²SCAN relaxation, 128 runs (174 atoms): 92 to 1,336 s each on 16 vCPUs (AMD EPYC, Intel Xeon).", "HSE06 single point, 4 runs (174 atoms): 486 to 856 s each on 16 vCPUs (AMD EPYC, Intel Xeon)."]}